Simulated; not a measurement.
{"formula": "K2GeAs2", "space_group": "Ibam", "property": "point defect", "of": {"defect": "As vacancy"}, "method": {"name": "DD-RSH-CAM supercell at one k-point, with the atoms held where r²SCAN+rVV10 left them after a search in PBEsol, and corrected for its size", "program": "VASP 6.6.1, with our DFT code for the band gap and the permittivities, and pydefect 0.10.1 for the correction", "known_error": "Seven anion vacancies' levels were 0.2 eV from measured ones on average."}, "notes": ["Charges from +3 to −1 were calculated, in a supercell of 50 atoms whose images lie 12.3 Å apart. There, at one mean-value k-point, away from Γ, VASP relaxed 13 defect structures with PBEsol, and then, with r²SCAN+rVV10, the best at each charge that the defect held. A relaxation stops, often at its first step in the second functional, once it is predicted to gain under 4 meV more in the first or 8 meV in the second, and that gain is counted. One that runs out of steps may have up to 50 meV left. The size correction (after Kumagai and Oba) uses a static permittivity of 7.2 to 16.5 by axis."], "caution": "Some of these results are doubtful; see the notes after them.", "structure": {"cell": {"a": 6.957, "b": 13.291, "c": 6.528}, "sites": [["K", "8j", 0.1662, 0.3575, 0], ["Ge", "4a", 0, 0, 0.25], ["As", "8j", 0.1736, 0.1039, 0]], "relaxed_in": "r²SCAN+rVV10", "starting_structure": "a measured one from the Crystallography Open Database"}, "values": {"host_band_gap_eV": 1.96, "stable_charges": [2, 1, 0, -1], "transition_levels": [{"charges": "+2/+1", "above_valence_band_eV": 0.22, "below_conduction_band_eV": 1.74}, {"charges": "+1/0", "above_valence_band_eV": 0.88, "below_conduction_band_eV": 1.08}, {"charges": "0/-1", "above_valence_band_eV": 1.13, "below_conduction_band_eV": 0.83}]}, "ground_state": {"method": "r²SCAN+rVV10", "program": "our DFT code", "energy_above_hull_meV_per_atom": 0, "magnetic_order": "none"}, "notes_on_the_results": {"notes": ["VASP then ran DD-RSH-CAM on five of the defect's structures and on the perfect cell, with the atoms held. Those are the states that were stable in r²SCAN or might become so, and the hybrid hasn't tested any other charge. The valence-band top is the perfect cell's highest level, moved by r²SCAN's step from its k-point to the true top, and the gap of 2.0 eV is DD-RSH-CAM's by our DFT code. DD-RSH-CAM's share of exact exchange falls from 100% at short range to 16% at long range, which is the inverse of the crystal's electronic permittivity, and is half way between at 0.4 Å.", "As the Fermi level rises through the gap, the defect's charge goes from +2 to +1, then 0, then −1. (+2/+1) lies 0.22 eV above the valence-band top and 1.74 eV below the conduction-band bottom. (+1/0) lies 0.88 eV above the valence-band top and 1.08 eV below the conduction-band bottom. (0/−1) lies 1.13 eV above the valence-band top and 0.83 eV below the conduction-band bottom.", "Counting from the valence-band top, the study from r²SCAN+rVV10's energies, in HSE06's gap of 1.6 eV, has (+1/0) at 0.50 eV; (0/−1) at 0.86 eV. That puts (+1/0) 1.07 eV and (0/−1) 0.72 eV below HSE06's conduction-band bottom.", "At a charge of +2, with one unpaired electron and 80% of the atoms' spin on one Ge and three As, its 2 nearest Ge (at first 2.46 Å away) move by up to 0.5 Å outwards and 0.1 Å inwards. At a charge of +1, its 2 nearest Ge (at first 2.46 Å away) move about 0.1 Å inwards. At a charge of 0, with one unpaired electron and 76% of the atoms' spin on two Ge and four As, its 2 nearest Ge (at first 2.46 Å away) move about 0.2 Å inwards. At a charge of −1, its 2 nearest Ge (at first 2.46 Å away) move about 0.3 Å inwards.", "That near the valence-band top, and at so high a charge, (+2/+1) may not lie in the gap at all, given the error of the correction for the cell's size.", "The remaining notes are on the crystal's structure and ground state.", "At its size, the gap in r²SCAN+rVV10 is typically 20 to 40% too narrow, by our tests, and can be under half the real one."]}, "run_times": {"this_property": ["Our DFT code, r²SCAN DFPT permittivity and Born charges with their ground state (10 atoms, 75 k-points, further k-points of its own for the field's response): 34 s on 4 vCPUs (Intel Xeon 6975P-C).", "Our DFT code, RPA@r²SCAN dielectric matrix at one q-point with its ground state (10 atoms, 4 k-points, 1,259 empty bands, 150 eV screening cutoff): 27 s on 16 vCPUs (AMD EPYC).", "Our DFT code, DD-RSH-CAM single point (10 atoms, 48 k-points): 37 min on 16 vCPUs (Intel Xeon).", "Our DFT code, DD-RSH-CAM's screened stand-in single point with band energies (10 atoms, 48 k-points, bands at 2 k-points): 28 min on 16 vCPUs (Intel Xeon).", "Our DFT code, r²SCAN single point, 2 runs (10 atoms): 6 s (32 k-points) and 16 s (128 k-points) on 4 vCPUs (AMD EPYC).", "Our DFT code, r²SCAN single point with band energies, 3 runs (10 atoms, 32 k-points): from 12 s (bands at 17 k-points) to 22 s (bands at 61 k-points) on 4 vCPUs (AMD EPYC), summing to 46 s.", "Our DFT code, HSE06 single point with band energies (10 atoms, 48 k-points, bands at 2 k-points): 22 min on 16 vCPUs (Intel Xeon).", "Our DFT code, r²SCAN single point with band energies (10 atoms, 75 k-points, bands at 4 k-points): 14 s on 4 vCPUs (Intel Xeon).", "Our DFT code, r²SCAN DFPT Γ-point phonons, permittivity and Born charges with their ground state (10 atoms, 75 k-points, further k-points of its own for the field's response): 53 s on 16 vCPUs (Intel Xeon).", "pydefect, finite-size charge corrections, 18 runs: 2 to 3 s each on 4 vCPUs, summing to 48 s.", "Its runs, timed or not, include those on the perfect crystal, and the semilocal search for the defect's structures."]}}